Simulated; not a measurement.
{"formula": "InGaHfCl6", "space_group": "P312", "property": "band gap", "method": {"name": "HSE06, without phonons or spin–orbit coupling, but for the values that name the coupling", "program": "dft", "known_error": "In our tests on 31 oxides and halides of Zn, Cd, Ga, In, Ge, Sn or Sb, HSE06's gap was nearly always narrower than the measured one, by 0.55 eV on average."}, "notes": ["HSE06's band edges were sought on its k-mesh, at points where the ground state's bands lie at or near their edges, and where its own levels pointed to a narrower gap. So a place that symmetry doesn't fix is usually taken from those bands, and is only rough.", "The change that spin–orbit coupling makes to the gap is from HSE06 made self-consistent with it.", "Coordinates of k are in the reciprocal axes of the conventional cell."], "values": {"band_gap_eV": 3.59, "gap_type": "indirect", "valence_top_at": "Γ", "conduction_bottom_at": "near k = (0.39, −0.17, 0.48)", "least_direct_gap_eV": 3.75, "least_direct_gap_at": "near k = (0, 0, 0.29)", "band_gap_with_spin_orbit_eV": 3.51, "least_direct_gap_with_spin_orbit_eV": 3.69}, "structure": {"cell": {"a": 7.192, "c": 6.121}, "sites": [["In", "1a", 0, 0, 0], ["Ga", "1d", "1/3", "2/3", 0.5], ["Hf", "1f", "2/3", "1/3", 0.5], ["Cl", "6l", 0.3927, 0.0488, 0.7309]], "relaxed_in": "r²SCAN+rVV10", "starting_structure": "a calculated one from the Alexandria database"}, "ground_state": {"method": "r²SCAN+rVV10", "program": "dft", "energy_above_hull_meV_per_atom": 71, "band_gap_eV": 2.95, "band_gap_with_spin_orbit_eV": 2.86, "magnetic_order": "none"}, "run_times": {"this_property": ["HSE06 single point with band energies, 2 runs (9 atoms, bands at 3 k-points): 13 s (3×3×3 k-mesh) and 52 s (4×4×4 k-mesh) on 16 vCPUs.", "HSE06+SOC single point with band energies (9 atoms, 3×3×3 k-mesh, bands at 3 k-points): 4.8 min on 16 vCPUs (Intel Xeon).", "Together these used 94 vCPU-minutes."]}}